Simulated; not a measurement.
{"formula": "YAg2Zn10", "space_group": "Fmmm", "property": "Bader charges", "method": {"name": "r²SCAN, with Bader's analysis of the density", "program": "our DFT code", "known_error": "In our tests on over 100 crystals, our DFT code's and VASP's mean charges of an element differed by 0.01 e in the median, and by about 0.3 e at most, in perchlorates, where our DFT code's match a calculation with all the electrons."}, "notes": ["Sites are numbered by element in the order of the structure's list, and are given only where an element's atoms differ by 0.05 e or more.", "A Bader charge is not an oxidation state: in a salt it's usually smaller, and in an alloy it also counts how the atoms share the space.", "Our own script averages the atoms' charges, and gives any maximum of the density on a bond between two like atoms of a non-metal or metalloid to those atoms.", "Electrons between the atoms, as in an electride, count as an atom's unless the density has a maximum there."], "values": {"mean_charges_e": {"Y": 1.65, "Ag": -0.45, "Zn": -0.07}, "charges_of_unlike_sites_e": {"Zn1": -0.19, "Zn2": -0.08, "Zn3": -0.01}, "mean_basin_volumes_Å3": {"Y": 16.5, "Ag": 18.1, "Zn": 15.5}}, "structure": {"cell": {"a": 5.298, "b": 12.381, "c": 12.635}, "sites": [["Y", "4a", 0, 0, 0], ["Ag", "8d", 0.25, 0, 0.25], ["Zn", "8e", 0.25, 0.25, 0], ["Zn", "16m", 0, 0.1095, 0.3949], ["Zn", "16m", 0, 0.1804, 0.1747]], "relaxed_in": "r²SCAN", "starting_structure": "a calculated one from the Alexandria database"}, "ground_state": {"method": "r²SCAN", "program": "our DFT code", "energy_above_hull_meV_per_atom": 61, "magnetic_order": "none"}, "run_times": {"this_property": ["Our DFT code, r²SCAN single point with Bader charges (13 atoms, 500 k-points): 21 s on 16 vCPUs (AMD EPYC)."]}}